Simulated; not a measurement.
{"formula": "CuPdTe2", "space_group": "C2/m", "property": "relaxed structure and formation energy", "method": {"name": "r²SCAN", "program": "dft", "known_error": "On compounds other than oxides and halides in our tests, it missed measured formation enthalpies by 0.06 eV per atom and volumes by 1.6% on average. Its competing phases and elements may have used any of our builds. Put on one zero, their energies agreed within 0.13 meV per atom in nine of ten, but about one magnetic run in fifty ended in another state."}, "notes": ["A learned potential took the relaxation's first steps, and DFT finished it. No distortion of lower symmetry was looked for, except any that an order of spins or orbitals brings, so the crystal may be unstable against one.", "The values with spin–orbit coupling rest on a further run, with no atom moved. All the others leave it out.", "The hull is built from a list of measured and predicted phases of these elements, in the same method. Most of those were relaxed by a learned potential and then loosely by DFT, which in a few left the potential's cell as it was.", "In our tests the cohesive energies of 22 transition metals missed by 0.4 eV per atom on average, and a compound carries its elements' errors in proportion.", "The states at the Fermi level are averaged over about 0.1 eV.", "A label such as Pd1 counts that element's sites, in the structure's order.", "The formation energy is relative to fcc Cu, fcc Pd (ferromagnetic in r²SCAN, unlike the real metal; the moments lower that metal by about 10 meV per Pd atom) and trigonal Te.", "Our list of phases has no other structure of this formula, so none was compared."], "structure": {"cell": {"a": 12.867, "b": 4.055, "c": 7.786, "beta": 116.75}, "sites": [["Cu", "4i", 0.1221, 0, 0.7784], ["Pd", "2a", 0, 0, 0], ["Pd", "2d", 0, 0.5, 0.5], ["Te", "4i", 0.1059, 0, 0.4152], ["Te", "4i", 0.348, 0, 0.9666]], "relaxed_in": "r²SCAN", "before_relaxation": {"source": "a calculated one from the Alexandria database", "space_group": "C2/m", "cell": {"a": 12.909, "b": 4.082, "c": 7.797, "beta": 116.65}, "sites": [["Cu", "4i", 0.1214, 0, 0.7768], ["Pd", "2a", 0, 0, 0], ["Pd", "2d", 0, 0.5, 0.5], ["Te", "4i", 0.1087, 0, 0.4165], ["Te", "4i", 0.3484, 0, 0.9676]]}}, "values": {"formation_energy_eV_per_atom": -0.191, "energy_above_hull_meV_per_atom": 59, "cohesive_energy_eV_per_atom": 3.32, "band_gap_eV": 0.0, "states_at_fermi_level_per_eV_per_atom": 0.45, "unenhanced_sommerfeld_coefficient_mJ_per_K2_per_mol_of_atoms": 1.05, "density_g_per_cm3": 7.78, "volume_Å3_per_atom": 22.68, "magnetic_order": "none", "formation_energy_with_spin_orbit_eV_per_atom": -0.185, "band_gap_with_spin_orbit_eV": 0.0, "states_at_fermi_level_with_spin_orbit_per_eV_per_atom": 0.45, "dimensions_of_bonding": 3, "is_polar": false, "nearest_neighbours_Å": {"Cu–Te": 2.6, "Pd–Te": 2.69}, "neighbours": {"Cu": "5 Te (1 at 2.60, 1 at 2.63 and 3 at 2.74 Å) and 3 Pd (1 at 2.81 and 2 at 2.87 Å) [distorted CuTe₅ trigonal bipyramid]", "Pd1": "6 Te (4 at 2.75 and 2 at 2.89 Å) and 2 Cu at 2.81 Å [PdTe₆ octahedron, angles 85 to 95°]", "Pd2": "4 Te at 2.69 Å and 4 Cu at 2.87 Å", "Te1": "2 Cu at 2.63 and 2.74 Å and 3 Pd (2 at 2.69 and 1 at 2.89 Å)", "Te2": "3 Cu (1 at 2.60 and 2 at 2.74 Å) and 2 Pd at 2.75 Å"}, "lowest_mixture_of_other_formulas": [{"formula": "PdTe2", "space_group": "P-3m1", "share_of_atoms": 0.75, "formation_energy_eV_per_atom": -0.334, "structure_is_from": "the Materials Project"}, {"formula": "Cu", "share_of_atoms": 0.25}], "energy_above_that_mixture_meV_per_atom": 59}, "notes_on_the_results": {"notes": ["Through its 5 Te, Cu shares a face with 1 Pd, edges with 3 Cu and 2 Pd, and corners with 2 Cu (Cu–Te–Cu 95°) and 5 Pd. Through its 6 Te, Pd1 shares faces with 2 Cu, edges with 2 Pd, and corners with 10 Cu and 4 Pd (Pd–Te–Pd 104°). Through its 4 Te, Pd2 shares edges with 4 Cu and 2 Pd, and corners with 4 Pd (Pd–Te–Pd 104°).", "No lower state came from starting with parallel or opposed spins."]}, "run_times": {"relaxation_and_ground_state": ["The learned potential PET-MAD, first guess at the structure, which DFT may not use (8 atoms): 15 s on 4 vCPUs (AMD EPYC).", "r²SCAN single point, 7 runs (8 atoms): from 13 s (200 k-points, light settings) to 22 s (200 k-points, spin-polarised, light settings) on 4 vCPUs (AMD EPYC), summing to 2.0 min.", "r²SCAN single point, 5 runs: from 12 s (8 atoms, 525 k-points) to 38 s (16 atoms, 120 k-points, spin-polarised, light settings) on 16 vCPUs, summing to 1.8 min.", "r²SCAN relaxation, 2 runs (8 atoms, 6 steps): 14 s (200 k-points) and 18 s (525 k-points) on 16 vCPUs (AMD EPYC).", "r²SCAN single point with band energies (8 atoms, 240 k-points, bands at 386 k-points): 11 s on 16 vCPUs (AMD EPYC).", "r²SCAN single point with density of states (8 atoms, 108 k-points, 864-point k-mesh for the density of states): 10 s on 16 vCPUs (AMD EPYC).", "r²SCAN+SOC single point with density of states (8 atoms, 108 k-points, 864-point k-mesh for the density of states): 35 s on 16 vCPUs (AMD EPYC).", "Together these used 61 vCPU-minutes."]}}